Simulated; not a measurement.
{"formula": "HfCoBN", "space_group": "P4/nmm", "property": "plasma frequency and Fermi velocity", "method": {"name": "r²SCAN", "program": "The DFT code and BoltzTraP2 26.3.1", "known_error": "In our tests on 28 metals, its plasma frequencies missed the measured ones by 13% in the median and were mostly too high, most of all in the magnets Fe and FeSn, at 1.7 and 2.6 times the measured."}, "notes": ["These are the figures of the magnetic order that is given, and can change much with that order.", "The remaining notes are on the crystal's structure and ground state.", "r²SCAN puts the magnetic metals Cr, Fe and Co too low in energy beside many of their compounds, so this crystal's energy above the hull may be too high."], "caution": "Some of these results are doubtful; see the notes after them.", "structure": {"origin_choice": 2, "cell": {"a": 3.33, "c": 7.14}, "sites": [["Hf", "2c", 0.25, 0.25, 0.3184], ["Co", "2a", 0.75, 0.25, 0], ["B", "2c", 0.25, 0.25, 0.8407], ["N", "2c", 0.25, 0.25, 0.6276]], "relaxed_in": "r²SCAN", "starting_structure": "a calculated one from the Alexandria database"}, "values": {"plasma_frequency_eV": null, "rms_fermi_velocity_1e5_m_per_s": null, "resistivity_times_mean_free_path_1e-16_ohm_m2": null}, "ground_state": {"method": "r²SCAN", "program": "dft", "energy_above_hull_meV_per_atom": 117, "magnetic_order": "antiferromagnetic", "kind_of_order_is_decided_in_this_method": false}, "notes_on_the_results": {"notes": ["The sums over the Fermi surface are at 300 K, without spin–orbit coupling, averaged over magnetic domains. The plasma frequency is Drude's, unscreened. All electrons are taken to have one mean free path λ, which isn't calculated. Correlations that make electrons heavier are left out. The figures below failed a check, so they are only a guide, and aren't given as values.", "The plasma frequency is 3.19 eV in the ab plane and 2.90 along c, with a root mean square of 3.10. The root-mean-square velocity is 2.85 × 10⁵ m/s. On their own k-mesh, these sums have 0.45 states per eV and atom at the Fermi level.", "The resistivity times λ is 16.7 × 10⁻¹⁶ Ω m² in the ab plane and 18.0 along c, with a harmonic mean of 17.1.", "These figures fail our check of the slopes at some points, where the interpolated ones are about 8% too shallow.", "The remaining notes are on the crystal's structure and ground state.", "The magnetic order is undecided, since the lowest states are too close to rank with confidence. DFT often gives a metal weak moments that the real one lacks, so this one's may not be real."]}, "run_times": {"this_property": ["r²SCAN single point with band energies, 45 runs (16 atoms, 576 k-points, spin-polarised): from 43 s (bands at 488 k-points) to 2.9 min (bands at 728 k-points) on 16 vCPUs, summing to 62 min.", "BoltzTraP2, band interpolation and Boltzmann transport, 4 runs (16 atoms, 12 bands): from 5 s (136 irreducible k-points) to 33 s (2,562 irreducible k-points) on 4 vCPUs (Intel Xeon), summing to 52 s.", "BoltzTraP2, band interpolation and Boltzmann transport, 2 runs (16 atoms, 12 bands): 2.4 min (7,366 irreducible k-points) and 15 min (16,022 irreducible k-points) on 32 vCPUs.", "Together these used 26 vCPU-hours."]}}